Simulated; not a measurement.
{"title": "A matched pair for the selective deposition of Si₃N₄: SiH₃(NSi₂H₆), with no inhibitor, on H-terminated Si and on Si₃N₄", "precursor": "SiH₃(NSi₂H₆) [trisilylamine]", "series": ["Selective deposition: each precursor, with no inhibitor, on two surfaces. The first is Si(100)-(2×1), with one H on each dimer atom, and the second is amorphous Si₃N₄ with 4.3 NH₂ and 4.3 NH per nm²"], "method": "Plane-wave PAW DFT, on periodic slabs. Learned potentials quenched any glass and proposed the poses and paths, and r²SCAN+rVV10 refined the lowest, so it gives the structures, bond lengths and charges. The other functionals' energies are single points on those structures, with hybrids only where the slab has a gap. A lower pose or path may exist, and only a few sorts of first reaction were searched.", "known_errors": "Such calculations failed our test of whether they predict a measured selectivity. A kinetic rule, which we fixed beforehand, turned their energies into a call of growth on one surface, on the other, or with no selectivity. It was right for 22 of 50 published cases (44%), where always saying “no selectivity” is right for 25. Of the 25 selective cases it got 6 and had 3 backwards, and it called 9 of the other 25 selective. Where all the functionals agreed it was right for 19 of 38. On 24 further cases it got 11, as does that same guess. This tests the slabs, the energies and that rule together, and says nothing of any one energy's accuracy. The simpler comparisons of rates that are given here weren't tested themselves, and neither they nor the methods' agreement should be read as a forecast of whether or where a film grows. Each surface is one small, ideal patch, which is taken to stay as it is. A rate is that of the most reactive site that was found, however scarce, so a face with few such sites can seem as reactive as one with many. Steps, grain boundaries, dirt, later reactions, the precursor's decomposition in the gas and the growth of nuclei are left out, so a ratio of first steps' rates isn't a film's selectivity. This method's transition states missed our check against measurements: r²SCAN+rVV10 put 18 of 19, mostly of small molecules on silicon and metals, lower against the gas than experiments do, and was off by 0.38 eV on average (76% of their mean size, or 3.7 decades in a rate at 250 °C), and rev-vdW-DF2 by 0.30 eV (59%). A second check judged r²SCAN+rVV10's mean errors by pass marks that we fixed beforehand. Its measurements are mostly of small molecules, and its desorptions mostly of weakly bound ones, near 200 K. The 55 free-energy barriers to desorption from metals were 22% off, mostly too high, which passes, but is no better than guessing one value for all (rev-vdW-DF2 was 30% off, mostly too low, and misses). Without Au and Ag r²SCAN+rVV10's error is 32%, which would miss. The 31 on bare oxides and graphite were 18% off, which passes (rev-vdW-DF2 was 29% off, and misses). The 20 prefactors of desorption were 1.5 decades off, mostly too high, which only just passes, but is no better than guessing one value for all. The 16 free-energy barriers to a first reaction on metals were 26% off, mostly too low, which misses (rev-vdW-DF2 was 26% off, mostly too low, and misses). The 14 free-energy barriers to a layer's decomposition on metals were 51% off, mostly too high, which misses, and is no better than guessing one value for all (rev-vdW-DF2 was 50% off, and misses). The worst was four times too high, in a perfect layer that left its fragments no free site, and 3 more layers gave no value. The 10 chances that a precursor reacts at a collision were 4.2 decades off, too high in 8, which misses, and is no better than guessing one value for all (rev-vdW-DF2 was 4.0 decades off, too high in 8, and misses). About half of those references are our estimates from the dose that saturates a face, whereas the calculation is for its best site. The 12 chances that H₂ or CH₄ reacts at a collision with a metal were 1.6 decades off, too high in 12, which passes (rev-vdW-DF2 was 1.0 decades off, too high in 10, and passes). The 43 full layers' densities were 27% off, which misses. On metals the outcome was right for 42 of 43 molecules that react on heating, and 18 of 27 that leave whole, which misses. Another 5 of its slowest cases hadn't ended. No rate was checked for a precursor of Mo, Ru or Hf, on a native oxide, or for any precursor on a layer. Our H-terminated Si(100) is taken to keep all its H, but a dimer's loss of H₂ costs only 2.2 eV on average in r²SCAN+rVV10. So a hot face has some bare dimers, whose reactions are left out, and can outweigh those that are given. The Si₃N₄ slab isn't in its lowest form. The values here count from the slab as it was prepared, unless they say otherwise.", "definitions": "Energies are electronic ones, in eV, with no zero-point term. A binding energy, a top and a reaction energy count from the surface and the molecule apart, and are negative where they lie lower. A reaction's top is its highest saddle, or what stands in for one, and its products may lie higher still. Its barrier is that top above the whole molecule's bound state, as it's given. No barrier was searched between that state and the gas or a path's start, so the desorption barrier is taken as the binding's size. A reaction's values are those of the site where its path was followed, and its product may lie lower at another. A table of the fastest reaction's rates takes each method's own fastest at each temperature. A star marks what is bound to the surface, and ·H a molecule or ligand that has taken up a hydrogen.", "rates": {"about": "Rates are by transition-state theory, from each named method's energies on r²SCAN+rVV10's structures, with a value for each temperature. The spread is the range of the methods' logarithms. rev-vdW-DF2 and optB88-vdW are close kin, so their agreement shows little. Gases are ideal, with their translation, rigid rotation, symmetry number and spin. Calculated vibrations are r²SCAN+rVV10's harmonic ones, of the whole molecule and of the surface's light atoms that it engages. A small imaginary one counts as real, and any under 50 cm⁻¹ is raised to that. Estimated vibrations come from a rule of ours, which turns a gas's rigid motions into soft vibrations and is fitted to calculated ones, so their prefactors are only typical ones. On 919 calculated states, most of them outside that fit, it misses the free energy's thermal part by 12% on average (about 13-fold in a rate at 280 °C), and by far more with bulky ligands, so it's shifted to match a like calculated state where there is one. Every site is taken to cover 0.2 nm², to match the calculated one, to ignore its neighbours and to trap each molecule that strikes it while it's empty. Desorption follows from that by detailed balance. “At once” marks a constant over kT/h, about 10¹³ s⁻¹, where this theory fails and no spread is given. A reaction's rate is how fast an unreacted site is converted for good, if that were its only reaction. A product can fall back until its by-product leaves, or until a further step uses it up, which is assumed to take a second. Only the time that a site spends unreacted is counted, so a rate can exceed that step's. The rate includes the wait for a molecule, so it can't exceed the collisions, and methods that all reach that limit may still differ on the barrier. Tunnelling, other conformers and a weakly bound molecule's free gliding are left out, so the spread isn't the whole error. These are single steps on an ideal face, and not rates of growth.", "celsius": [150, 250, 350], "pressures_Pa": {"precursor": 10}}, "surfaces": {"H-terminated Si": {"is": "Si(100)-(2×1), with one H on each dimer atom", "note": "This is the flat monohydride, whereas a wafer that was last cleaned in HF is rougher and richer in H.", "slab's_band_edges_from_the_vacuum_eV": {"r²SCAN+rVV10": {"highest_filled": -5.24, "lowest_empty": -3.56}, "HSE06-D3(BJ)": {"highest_filled": -5.49, "lowest_empty": -3.37}}}, "Si₃N₄": {"is": "amorphous Si₃N₄ with 4.3 NH₂ and 4.3 NH per nm²", "note": "This is one patch of 1.2 nm² of one glass, whose sites differ from each other and from other patches'. Its top has tetrahedra that share an edge, which may be unusually reactive.", "slab's_band_edges_from_the_vacuum_eV": {"r²SCAN+rVV10": {"highest_filled": -4.53, "lowest_empty": -0.76}, "HSE06-D3(BJ)": {"highest_filled": -5.15, "lowest_empty": -0.75}}}}, "precursor_on_the_clean_surfaces": {"H-terminated Si": {"cell": "1.18 nm², 80 atoms before the gas, 2×2 k-points and 510 eV", "whole_molecule": {"held_by": "no bond or hydrogen bond, going by distances", "shortest_distances_Å": {"its Si to the face's H": 2.85}, "binding_energy_eV": {"r²SCAN+rVV10": -0.42, "rev-vdW-DF2": -0.44, "optB88-vdW": -0.58, "HSE06-D3(BJ)": -0.64, "ωB97M-V": -0.58, "spread": "0.22 eV (52%)"}, "vibrations": "calculated", "desorption": {"log10_rate_constant_per_second": {"r²SCAN+rVV10": ["at once", "at once", "at once"], "rev-vdW-DF2": ["at once", "at once", "at once"], "optB88-vdW": [11.3, 12.4, "at once"], "HSE06-D3(BJ)": [10.6, 11.9, 12.7], "ωB97M-V": [11.3, 12.4, "at once"]}}}, "fastest_reaction_by_r²SCAN+rVV10_at_250_C": {"equation": "Si–H* + SiH₃(NSi₂H₆) → Si–SiH₃* + disilazane", "sort": "exchange of its NSi₂H₆ with the face's Si–H", "lengths_at_its_top_Å": {"Si–H, parting": 2.31, "H–N, forming": 1.06, "Si–Si, forming": 3.08}, "barrier_eV": {"r²SCAN+rVV10": 1.66, "rev-vdW-DF2": 1.53, "optB88-vdW": 1.65, "HSE06-D3(BJ)": 1.5, "ωB97M-V": 1.82, "spread": "0.32 eV (19%)"}, "top_eV": {"r²SCAN+rVV10": 1.24, "rev-vdW-DF2": 1.09, "optB88-vdW": 1.07, "HSE06-D3(BJ)": 0.86, "ωB97M-V": 1.24, "spread": "0.38 eV (31%)"}, "reaction_energy_with_the_by_product_in_the_gas_eV": {"r²SCAN+rVV10": 0.24, "rev-vdW-DF2": 0.18, "optB88-vdW": 0.2, "HSE06-D3(BJ)": 0.06, "ωB97M-V": 0.29, "spread": "0.23 eV (96%)"}, "desorption_barrier_of_the_by_product_eV": {"r²SCAN+rVV10": 0.28, "rev-vdW-DF2": 0.27, "optB88-vdW": 0.37, "HSE06-D3(BJ)": 0.4, "ωB97M-V": 0.36, "spread": "0.13 eV (46%)"}, "vibrations": "calculated", "log10_prefactor_per_second_at_250_C": 11.9}, "log10_rate_of_the_fastest_reaction_per_site_per_second": {"r²SCAN+rVV10": [-17.3, -14.2, -12.0], "rev-vdW-DF2": [-15.6, -12.8, -10.9], "optB88-vdW": [-15.3, -12.6, -10.7], "HSE06-D3(BJ)": [-12.8, -10.5, -9.0], "ωB97M-V": [-16.6, -13.8, -11.9], "spread": [4.5, 3.7, 3.0]}, "other_reactions": [{"equation": "Si–H* + SiH₃(NSi₂H₆) → Si–NSi₂H₆* + SiH₄", "doubts": ["Some of these results are doubtful; see the notes after them."], "r²SCAN+rVV10": {"top_eV": 1.25, "reaction_energy_with_the_by_product_in_the_gas_eV": -0.13}, "notes_on_the_results": {"doubts": ["One of its bonds parts where no saddle was located, so its saddle is that of another stage."]}}, {"equation": "SiH₃(NSi₂H₆) → SiH₃* + NSi₂H₆*, opening one of the face's Si–Si bonds", "r²SCAN+rVV10": {"top_eV": 1.46, "reaction_energy_eV": -0.06}}]}, "Si₃N₄": {"cell": "1.16 nm², 105 atoms before the gas, 1×1 k-points and 510 eV", "whole_molecule": {"held_by": "no bond or hydrogen bond, going by distances", "shortest_distances_Å": {"its Si to the face's N": 2.56}, "its_most_stretched_bond": "Si–N, by 3%", "bader_charge_of_the_bound_molecule_e": -0.05, "binding_energy_eV": {"r²SCAN+rVV10": -0.69, "rev-vdW-DF2": -0.64, "optB88-vdW": -0.81, "HSE06-D3(BJ)": -0.91, "ωB97M-V": -0.79, "spread": "0.27 eV (39%)"}, "vibrations": "calculated", "desorption": {"log10_prefactor_per_second_at_250_C": 17.5, "log10_rate_constant_per_second": {"r²SCAN+rVV10": [10.5, 11.9, 12.8], "rev-vdW-DF2": [11.2, 12.4, "at once"], "optB88-vdW": [9.1, 10.7, 11.8], "HSE06-D3(BJ)": [7.9, 9.8, 11.0], "ωB97M-V": [9.4, 11.0, 12.0], "spread": [3.3, 2.6, null]}}}, "fastest_reaction_by_r²SCAN+rVV10_at_250_C": {"equation": "N–H* + SiH₃(NSi₂H₆) → N–SiH₂(NSi₂H₆)* + H₂", "doubts": ["Some of these results are doubtful; see the notes after them."], "sort": "exchange of its H with the face's N–H", "lengths_at_its_top_Å": {"N–H, parting": 1.02, "Si–H, parting": 1.5, "H–H, forming": 2.61, "Si–N, forming": 1.99}, "barrier_eV": {"r²SCAN+rVV10": 0.95, "rev-vdW-DF2": 0.97, "optB88-vdW": 1.08, "HSE06-D3(BJ)": 1.01, "ωB97M-V": 1.23, "spread": "0.28 eV (29%)"}, "top_eV": {"r²SCAN+rVV10": 0.26, "rev-vdW-DF2": 0.34, "optB88-vdW": 0.27, "HSE06-D3(BJ)": 0.09, "ωB97M-V": 0.45, "spread": "0.36 eV (138%)"}, "reaction_energy_with_the_by_product_in_the_gas_eV": {"r²SCAN+rVV10": -0.98, "rev-vdW-DF2": -0.9, "optB88-vdW": -1.07, "HSE06-D3(BJ)": -1.08, "ωB97M-V": -1.04, "spread": "0.18 eV (18%)"}, "desorption_barrier_of_the_by_product_eV": {"r²SCAN+rVV10": 0.08, "rev-vdW-DF2": 0.09, "optB88-vdW": 0.11, "HSE06-D3(BJ)": 0.11, "ωB97M-V": 0.1, "spread": "0.03 eV"}, "vibrations": "calculated and estimated", "log10_prefactor_per_second_at_250_C": 12.1, "notes_on_the_results": {"doubts": ["Another proposed path, which might be lower, came to nothing in DFT.", "Its top has no imaginary vibration among the atoms that were moved, so it's very flat, or needs more of the face to move."]}}, "log10_rate_of_the_fastest_reaction_per_site_per_second": {"r²SCAN+rVV10": [-4.6, -4.0, -3.5], "rev-vdW-DF2": [-5.5, -4.7, -4.1], "optB88-vdW": [-4.0, -3.5, -3.1], "HSE06-D3(BJ)": [-2.3, -2.1, -2.0], "ωB97M-V": [-5.5, -4.7, -4.1], "spread": [3.2, 2.6, 2.1]}, "other_reactions": [{"equation": "N–H* + SiH₃(NSi₂H₆) → N–SiH₃* + disilazane", "r²SCAN+rVV10": {"top_eV": 0.32, "reaction_energy_with_the_by_product_in_the_gas_eV": -0.24}}]}}, "comparison": {"about": "These are calculated steps on ideal slabs, and no forecast of whether or where a film grows, even where the methods agree. A rule that we built on such steps called 22 of 50 published cases of selective deposition rightly (44%), where always saying “no selectivity” gets 25. What follows comes from the same states as the rates above. The precursor's uptake is how often an empty site gains it for at least a second. Where the bound molecule stays that long, every collision is assumed to count, less any that a calculated saddle before that state turns back. Otherwise it's the collisions times the chance of its likeliest reaction that leaves its central atom there. It has a range where a product can fall back or carry that atom off, or where the whole molecule, if it ignored its neighbours, would fill most sites but leaves within a second, as the further step that uses that state up takes a second or no time. Where r²SCAN+rVV10 has a by-product leave within that second, its calculated exit is the further step, and gives no range.", "log10_of_the_precursor's_uptake_on_H-terminated Si_over_that_on_Si₃N₄": {"r²SCAN+rVV10": [-12.7, -10.2, -8.5], "rev-vdW-DF2": [-10.1, -8.1, -6.7], "optB88-vdW": [-11.3, -9.1, -7.6], "HSE06-D3(BJ)": [-10.5, -8.4, -7.0], "ωB97M-V": [-11.1, -9.1, -7.8], "spread": [2.6, 2.1, 1.8]}, "at_250_C": "By r²SCAN+rVV10, on H-terminated Si the precursor is taken up by reacting (Si–H* + SiH₃(NSi₂H₆) → Si–SiH₃* + disilazane), at under 10^-10 s⁻¹. On Si₃N₄ the precursor is taken up by reacting (N–H* + SiH₃(NSi₂H₆) → N–SiH₂(NSi₂H₆)* + H₂), at about 10^-4 s⁻¹. On Si₃N₄ that reaction may have an easier way than the one that is given, so the rate may be too low. Its calculated uptake is at least tenfold faster on Si₃N₄ by all 5 methods. It's under 10^-4 s⁻¹ on both by rev-vdW-DF2 and ωB97M-V."}, "run_times": {"about": "Measured hours of all the calculations that this pair draws on, most of which other records share. A card is a GPU.", "programs": ["dft", "dft", "PET-MAD-S 1.6.0", "simple-dftd3 1.7"], "r²SCAN+rVV10": {"core_hours": 133.98}, "rev-vdW-DF2": {"core_hours": 6.81}, "optB88-vdW": {"core_hours": 6.26}, "HSE06-D3(BJ)": {"core_hours": 40.43, "card_hours": 0.01}, "ωB97M-V": {"core_hours": 83.84, "card_hours": 0.02}, "searches, and other runs": {"core_hours": 134.78, "card_hours": 0.14}}}